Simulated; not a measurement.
{"formula": "Ba2FeTiO6", "space_group": "Fm-3m", "property": "refractive index and optical absorption", "method": {"name": "r²SCAN+U by independent particles, moved to HSE06's gap, without excitons, local fields, phonons or spin–orbit coupling", "program": "dft", "known_error": "We have no test on magnets, and in our tests on 54 other crystals with direct gaps over 1.2 eV, it missed the refractive index measured below the gap by 3% on average."}, "notes": ["The onsets share the error of HSE06's gap. In our tests on 44 magnetic insulators of 3d metals, HSE06 missed the measured gap, mostly an edge of absorption, by 0.7 eV on average, and was usually too wide.", "The remaining notes are on the crystal's structure and ground state.", "In our tests on oxides, the gap in r²SCAN with a U missed measured ones by 0.5 eV on average, and was about as often too wide as too narrow.", "r²SCAN+U can choose the wrong magnetic order, or give one to a crystal that really has none."], "caution": "Some of these results are doubtful; see the notes after them.", "values": {"refractive_index_at_long_wavelengths": 2.74, "electronic_permittivity": 7.51, "refractive_index_at_589_nm": 3.85, "abbe_number": null, "onset_of_direct_absorption_at_1_per_μm_eV": 1.89, "onset_above_band_gap_eV": 0.28, "onset_of_direct_absorption_at_10_per_μm_eV": 1.94, "direct_absorption_at_589_nm_per_μm": 38, "efficiency_of_an_ideal_solar_cell_0.5_μm_thick_by_direct_absorption_percent": 20.9}, "structure": {"cell": {"a": 7.977}, "sites": [["Ba", "8c", 0.25, 0.25, 0.25], ["Fe", "4a", 0, 0, 0], ["Ti", "4b", 0.5, 0.5, 0.5], ["O", "24e", 0.249, 0, 0]], "relaxed_in": "r²SCAN+U (U = 2.5 eV on Fe and 1.4 eV on Ti)", "starting_structure": "a calculated one from the Alexandria database"}, "ground_state": {"method": "r²SCAN+U", "program": "dft", "energy_above_hull_meV_per_atom": 53, "magnetic_order": "ferromagnetic", "kind_of_order_is_decided_in_this_method": false}, "notes_on_the_results": {"notes": ["Every transition is moved up by 0.96 eV, which makes the least direct gap 1.81 eV, as in HSE06. The band gap in HSE06 is 1.61 eV, and without a phonon or the flip of a spin nothing is absorbed between the two.", "The transition across r²SCAN+U's least direct gap is forbidden or nearly so: its Kane energy 2|p|²/m is under 0.01 eV. No transition at that point up to 3.0 eV higher has a mean Kane energy of 1 eV.", "The polarisations' onsets lie close together: their spread, from where one reaches 1 per μm to where all do, is 0.04 eV.", "Up to 9 eV, the mean ε₂, smoothed by 0.1 eV, has 7 peaks, of which the lowest in energy and the most prominent are 14 at 2.2 eV, 5.0 at 4.2 eV, 5.2 at 5.8 eV and 3.7 at 6.8 eV.", "Light of 589 nm lies above the direct gap, so the index there is the real part of a complex one, which we haven't tested and which can change fast with the wavelength. The mean index doesn't rise from 656 nm to 486, where it is 4.12 and 1.65, so it has no Abbe number.", "Sunlight (AM1.5G) offers 25.3 mA/cm² above the band gap of 1.61 eV, of which a film 500 nm thick on a mirror, with no reflection at its front, absorbs 17.5 by direct transitions. With only the radiative loss of a perfect absorber with that gap, a film's efficiency would be 20.9%. That is as uncertain as the absorption near the edge.", "The shift exceeds the gap that it corrects, so the strength of the absorption near the edge is uncertain. Where that absorption is strong, the index is uncertain too, even at long wavelengths. In a magnet one shift for all transitions is crude, and those within an ion's own shell, which colour many such crystals, are missing. Its magnetic order, with its orbitals, has less symmetry than the given structure, and so adds to any difference between polarisations. Domains, or warmth, would average that part out.", "The order of its spins splits polarisations that the given structure makes alike, so the spread of the onsets is unsure, and the birefringence may owe something to that order.", "The remaining notes are on the crystal's structure and ground state.", "The crystal lies 53 meV per atom above another structure of this formula, one from our own calculations in space group R3m.", "The magnetic order is undecided, since an order that lay near or below parallel spins in rougher runs has no final run on this structure.", "A distortion to a lower symmetry shifts atoms by up to 0.08 Å, which is averaged out in the structure that is given."]}, "run_times": {"this_property": ["HSE06 single point with band energies (20 atoms, 32 k-points, bands at 3 k-points, spin-polarised): 2.4 min on 16 vCPUs (Intel Xeon).", "r²SCAN+U single point with independent-particle optics (20 atoms, 196 k-points, 185 bands, k·p interpolation between the k-points, spin-polarised): 73 s on 16 vCPUs (Intel Xeon).", "r²SCAN+U single point with independent-particle optics (20 atoms, 196 k-points, 1 k-point for the optics, 66 empty bands, spin-polarised): 16 s on 16 vCPUs (AMD EPYC).", "Together these used 63 vCPU-minutes."]}}